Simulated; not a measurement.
{"formula": "BaPtAl", "space_group": "P4/nmm", "property": "Bader charges", "method": {"name": "r²SCAN+rVV10, with Bader's analysis of the density", "program": "our DFT code", "known_error": "In our tests on over 100 crystals, our DFT code's and VASP's mean charges of an element differed by 0.01 e in the median, and by about 0.3 e at most, in perchlorates, where our DFT code's match a calculation with all the electrons."}, "notes": ["A Bader charge is not an oxidation state: in a salt it's usually smaller, and in an alloy it also counts how the atoms share the space.", "Our own script averages the atoms' charges, and gives any maximum of the density on a bond between two like atoms of a non-metal or metalloid to those atoms.", "Electrons between the atoms, as in an electride, count as an atom's unless the density has a maximum there.", "The values leave out spin–orbit coupling."], "caution": "The crystal's structure or ground state is in some doubt; see the notes after the results.", "values": {"mean_charges_e": {"Ba": 1.08, "Pt": -2.92, "Al": 1.84}, "mean_basin_volumes_Å3": {"Ba": 32.1, "Pt": 39.0, "Al": 7.5}}, "structure": {"origin_choice": 2, "cell": {"a": 4.27, "c": 8.631}, "sites": [["Ba", "2c", 0.25, 0.25, 0.3271], ["Pt", "2c", 0.25, 0.25, 0.8429], ["Al", "2a", 0.75, 0.25, 0]], "relaxed_in": "r²SCAN+rVV10", "starting_structure": "a calculated one from the Open Quantum Materials Database"}, "ground_state": {"method": "r²SCAN+rVV10", "program": "our DFT code", "energy_above_hull_meV_per_atom": 24, "magnetic_order": "none"}, "notes_on_the_results": {"notes": ["The remaining notes are on the crystal's structure and ground state.", "The crystal's strongest bonds, judged by their lengths, formed layers before its relaxation, and now form a three-dimensional network.", "The crystal lies 24 meV per atom above another structure of this formula, one built by analogy with a form of BaPtGa, in space group P2_13."]}, "run_times": {"this_property": ["Our DFT code, r²SCAN+rVV10 single point with Bader charges (6 atoms, 512 k-points): 14 s on 4 vCPUs (AMD EPYC)."]}}